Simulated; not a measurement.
{"formula": "La2USe5", "space_group": "Pnma", "property": "magnetic ground state among collinear orders", "method": {"name": "r²SCAN+rVV10", "program": "dft", "known_error": "On compounds of Ce, Yb and the actinides in our tests, it told rightly whether a magnet has a net moment or is an antiferromagnet in 29 of 41, and gave moments to 30 of 43 that have no magnetic order. Its competing phases and elements may have used any of our builds. Put on one zero, their energies agreed within 0.13 meV per atom in nine of ten, but about one magnetic run in fifty ended in another state."}, "notes": ["The moments are spins alone, and a site's is that within a sphere whose radius is about 0.4 of its atom's shortest bond.", "A label such as Se4 counts that element's sites, in the structure's order.", "The values with spin–orbit coupling rest on a further run, with no atom moved and the spins started along c. All the others leave it out. A small change in an actinide's spin doesn't show that the coupling matters little.", "A partly filled 5f shell has several states in r²SCAN, and a calculation can end in one that is up to 0.1 eV per atom above the lowest, with another gap and another ranking of the magnetic orders.", "The moments on uranium are the spins alone, without the orbital moment, which opposes the spin and is usually as large or larger. The real moments on uranium, and their order, may be quite different, or they may vanish.", "r²SCAN puts the filled 5f levels of uranium too high and the empty ones too low, so the real gap may be much wider than r²SCAN's.", "The ground state's band edges weren't searched for again with spin–orbit coupling, so its gap with that may be too wide. The ground state's two gaps alone don't show whether spin–orbit coupling has inverted the bands.", "With spin–orbit coupling a gap in r²SCAN+rVV10 is usually too narrow, unless the bands are inverted, so it needn't be nearer the real one than the gap without."], "caution": "Some of these results are doubtful; see the notes after them.", "values": {"magnetic_order": "antiferromagnetic", "kind_of_order_is_decided_in_this_method": false, "net_moment_μB_per_formula_unit": 0.0, "site_moments_μB": {"U": [1.96, -1.96], "Se4": [0.04, -0.04]}, "with_spin_orbit": {"sizes_of_spin_moments_μB": {"U": 1.83}}, "without_it_on_the_same_k_points": {"sizes_of_spin_moments_μB": {"U": 1.96}}, "list_of_orders": [{"order": "the ground state's order (spins opposed in none of the U–U pairs at 4.46 Å and all at 6.80 Å)", "energy_meV_per_magnetic_atom": -0.6}, {"order": "spins opposed in none of the U–U pairs at 4.46 Å and half at 6.80 Å", "energy_meV_per_magnetic_atom": -0.3}, {"order": "parallel spins", "energy_meV_per_magnetic_atom": 0}, {"order": "spins opposed in half of the U–U pairs at 4.46 Å and none at 6.80 Å", "energy_meV_per_magnetic_atom": 4.0}, {"order": "spins opposed in all of the U–U pairs at 4.46 Å and none at 6.80 Å", "energy_meV_per_magnetic_atom": 6.3}]}, "structure": {"cell": {"a": 12.398, "b": 8.6, "c": 7.901}, "sites": [["La", "8d", 0.176, 0.0009, 0.031], ["U", "4c", 0.0102, 0.25, 0.5733], ["Se", "4c", 0.0011, 0.25, 0.9568], ["Se", "4c", 0.1875, 0.25, 0.3362], ["Se", "4c", 0.2852, 0.25, 0.8095], ["Se", "8d", 0.0909, 0.5424, 0.6672]], "relaxed_in": "r²SCAN+rVV10", "starting_structure": "a calculated one from the Materials Project"}, "ground_state": {"method": "r²SCAN+rVV10", "program": "dft", "energy_above_hull_meV_per_atom": 0}, "notes_on_the_results": {"notes": ["By their coarse meshes of k-points, the list's energies can be several meV off.", "With no atom moved, an order that alternates from cell to cell lies 57 meV per U lower than the order that the search found.", "The magnetic order is undecided, since the lowest states are too close to rank with confidence. One of them has a net moment of 2.0 μB per formula unit, and the values are for another. Spins are parallel out to 4.46 Å, and opposed in all of the U–U pairs at 6.80 Å and in none at 7.90 Å. The spins form alternating (100) layers, 6.2 Å apart.", "This is the lowest state found from ten collinear starts. The list's distances and energies, per U, are from rougher runs with fewer k-points, on the structure relaxed from parallel spins. With the full k-points, and relaxed only where that promised a gain, this state lies 0.7 meV per U below parallel spins. Relaxing this order promised next to no gain, so its structure is the one to which the parallel start relaxed. The gap depends on the order: in r²SCAN+rVV10 and on the same k-points, another state, with a net moment of 2.0 μB per formula unit, has a gap that is 0.11 eV narrower. The list leaves out further states, from +4.0 up."]}}